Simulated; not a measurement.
{"formula": "CsAgSe", "space_group": "Cmcm", "property": "effective masses", "method": {"name": "r²SCAN+rVV10 without spin–orbit coupling or phonons, as the bare bands' conductivity masses, averaged over each edge's carriers at 300 K", "program": "The DFT code and BoltzTraP2 26.3.1", "known_error": "In our tests against HSE06 with spin–orbit coupling, r²SCAN's mean masses were 8% off for the electrons of 12 semiconductors and 13% off for the holes of nine, which were mostly too light."}, "notes": ["A carrier's mass is the harmonic mean over directions.", "The distance to the next band is the least at one k-point, among the states within 0.1 eV of the edge.", "Values are capped at 50 mₑ. A heavier mass is only rough, and the interpolation's noise can make it far too light.", "Coordinates of k are in the reciprocal axes of the conventional cell.", "The remaining notes are on the crystal's structure and ground state.", "r²SCAN+rVV10 puts Cu's and Ag's filled d levels too high, so such a compound's gap is typically 0.6 to 1.1 eV too narrow, and can close."], "caution": "Some of these results are doubtful; see the notes after them.", "values": {"electron_mass_mₑ": 0.52, "electron_masses_by_direction_mₑ": {"along c": 0.38, "along a": 0.63, "along b": 0.64}, "electron_density_of_states_mass_mₑ": 0.54, "effective_density_of_conduction_states_at_300_K_per_cm3": 1e+19, "conduction_bottom_at": "Γ", "distance_to_the_next_conduction_band_eV": 0.09, "hole_mass_mₑ": 1.3, "hole_masses_by_direction_mₑ": {"along c": 0.66, "along a": 1.2, "along b": "over 50"}, "hole_density_of_states_mass_mₑ": 3.1, "effective_density_of_valence_states_at_300_K_per_cm3": 1.4e+20, "valence_top_at": "zone-boundary point k = (0, 1, 0)", "distance_to_the_next_valence_band_eV": 0.0}, "structure": {"cell": {"a": 5.178, "b": 16.104, "c": 5.543}, "sites": [["Cs", "4c", 0, 0.3492, 0.25], ["Ag", "4a", 0, 0, 0], ["Se", "4c", 0, 0.128, 0.25]], "relaxed_in": "r²SCAN+rVV10", "starting_structure": "a calculated one from the Open Quantum Materials Database"}, "ground_state": {"method": "r²SCAN+rVV10", "program": "dft", "energy_above_hull_meV_per_atom": 7, "magnetic_order": "none"}, "notes_on_the_results": {"notes": ["Holes, whose edge lies at the zone-boundary point k = (0, 1, 0): 0.66 mₑ along c, 1.18 along a and 93 along b, with a harmonic mean of 1.26. Their density-of-states mass, with all bands and valleys, is 3.09 mₑ. At the edge's own wavevector, the next band lies 0.04 eV lower. Among the states within 0.1 eV of the edge, that vertical distance falls to zero.", "With spin–orbit coupling the valence top is at Γ, so the holes' masses may differ from these."]}, "run_times": {"this_property": ["r²SCAN+rVV10 single point with band energies (6 atoms, 36 k-points, bands at 50 k-points): 12 s on 4 vCPUs (Intel Xeon).", "r²SCAN+rVV10 single point with band energies, 5 runs (6 atoms, 36 k-points): from 12 s (bands at 246 k-points) to 16 s (bands at 320 k-points) on 16 vCPUs (Intel Xeon), summing to 70 s.", "BoltzTraP2, band interpolation and Boltzmann transport (6 atoms, 4 bands, 703 irreducible k-points): 20 s on 4 vCPUs (AMD EPYC).", "Together these used 21 vCPU-minutes."]}}